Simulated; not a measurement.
{"step": "SiO* → O* + Si*", "face": "δ-Ni₂Si(100)", "about": "Part of a survey of atoms and small clusters of C, B, Si and P, some with N or O, which a precursor or co-reactant might leave in the thermal atomic layer deposition of Ni2Si on itself. The slab was cut from the crystal at rev-vdW-DF2's lattice (a = 5.016, b = 3.715, c = 7.040 Å), and is 6.9 Å thick, with its lowest 44% of atoms held and Ni outermost. In rev-vdW-DF2 it had the lowest surface energy, by only 1 to 3%, of 57 endings of 9 low-index faces that aren't polar, each in its smallest cell, at chemical potentials midway between those of the film's equilibria with its two neighbouring solids. In rev-vdW-DF2's tests of this slab with Cl, CO and an adatom, a finer k-mesh than the energies' moved an energy of adsorption by up to 0.007 eV (0.5%), a wider cell (where the site was the same) by 0.009 eV (0.7%), and more held layers by 0.07 eV (5.0%), where the percentages are of those energies' mean size. The film is taken to be this form of the crystal, though it may grow in another, or be amorphous.", "method": "Plane-wave PAW DFT in our DFT code. rev-vdW-DF2 made the structures and vibrations, from starts that learned potentials proposed, and r²SCAN+rVV10, optB88-vdW and RPBE are single points on those structures. optB88-vdW is close kin to rev-vdW-DF2, so their agreement shows little, and RPBE has no dispersion, so it binds large fragments too weakly. A star marks what is adsorbed. Each fragment is alone in its cell on a clean face, where a film that grows is crowded and rough. Energies are electronic, with no zero-point energy unless they say so. The slab is Ni48Si24, with its lowest 32 atoms held, in a cell of 1.05 nm² by 20 Å, with a dipole correction. Its k-mesh is 2×2 shifted for structures and 3×3 for energies, which are extrapolated from a Gaussian smearing of 0.2 eV. Each energy had a search for lower electronic states. rev-vdW-DF2's also tested for a magnet, and the other methods have spin only where it found one. Wavenumbers are with the slab held still, so by the reduced mass the stretch of a bond to one of its atoms is too low, by up to about half where that atom is much the lighter. Reactants and products are each at their lowest found, and apart, from runs that aren't among those timed here. Free molecules and solids were relaxed in rev-vdW-DF2 too, in cells and meshes of their own, and each method has one cutoff for them and the slab. Atoms count as bonded within 1.22 times the sum of their covalent radii plus 0.1 Å, and hollows of different stacking aren't told apart.", "search": "The learned potential PET-MAD began 18 scans and 40 guesses with the bonds half made, and refined the lowest, which it also tried at 24 other places. Another learned potential climbed from 32 copies of the lowest tops. DFT tried 4 of the lowest paths, and a lower one may exist. Moves between sites and conformers are taken to be faster than the step. One calculator jumped between all these structures, which is the likely cause of any warning on its trajectory's energy.", "known_errors": ["Against 15 barriers of small molecules on Ru, Rh, Ir and NiAl, derived from measurements (three are those of functionals that match molecular beams, one of them RPBE), the mean absolute error was 0.41 eV (46% of the mean size) in rev-vdW-DF2, 0.50 (55%) in r²SCAN+rVV10, 0.35 (39%) in optB88-vdW and 0.16 (18%) in RPBE. On average rev-vdW-DF2 put the 7 from the gas 0.56 eV (77%) too low, the 5 splittings on the surface 0.29 eV (31%) too low and the 3 recombinations 0.28 eV (22%) too high. In rev-vdW-DF2, 29 differences between them of over 0.2 eV (0.87 on average) were 58% off, and 86% had the right sign. So rev-vdW-DF2 missed our pass mark (0.2 eV and 25%, with differences under 50% off and 85% right in sign). RPBE met it. Trends between faces are barely tested. No measured case had a halogen, a precursor or a large ligand, or was on Mo or a silicide.", "No measured case had B, Si, P, a bare cluster or a C–C scission, and the error in an energy of formation grows with each atom.", "A random 162 steps were searched again on PET-MAD alone, about three times as hard and from another seed. In rev-vdW-DF2 its top was over 0.1 eV lower (about 14% of a typical barrier) in 24, and that much higher in 11. Only 10 of the lower ones were converged saddles that lead to the products, and those were at most 0.5 eV lower.", "As a test of the program alone, VASP made r²SCAN+rVV10 single points on the same structures for 1099 steps of smaller fragments without spin. Its barriers differed from our DFT code's by a mean 0.004 eV (0.6% of their mean size), and by at most 0.03."], "outcome": "The top is a saddle that was converged on DFT's forces, with a negative curvature along its mode. DFT relaxations from its two sides gave the structures before and after it. Those could stop at 0.05 eV/Å, so either may be a shelf and no true minimum.", "top_above_the_reactants_eV": {"optB88-vdW": 0.79, "RPBE": 0.69}, "top_above_the_free_molecule_eV": {"r²SCAN+rVV10": -2.17, "optB88-vdW": -1.54, "RPBE": -1.14, "signs": "agree"}, "reaction_energy_eV": {"rev-vdW-DF2": 0.23, "r²SCAN+rVV10": 0.26, "optB88-vdW": 0.22, "RPBE": 0.01, "range": "0.25 eV, 139% of their mean size (0.04 eV without RPBE)", "signs": "too near zero to tell"}, "rates": {"about": "By transition-state theory, at kT/h over the highest in free energy of the top and the two sides, with no tunnelling, diffusion or count of equivalent paths. Where two fragments meet, a constant is per site, and is to be multiplied by both coverages. The adsorbate's atoms vibrate harmonically on a rigid slab, with imaginary modes and those under 50 cm⁻¹ raised to that, which understates the entropy of what is loosely bound.", "°C": [200, 300, 400], "forward": {"rev-vdW-DF2_zero_point_change_to_the_top_eV": -0.02, "rev-vdW-DF2_prefactor_over_the_top_at_300_°C_per_s": "6.6e+12", "log10_rate_constant_per_s": {"rev-vdW-DF2": [5.0, 6.4, 7.4], "r²SCAN+rVV10": [5.0, 6.4, 7.4], "optB88-vdW": [4.6, 6.1, 7.1], "RPBE": [5.7, 7.0, 7.9], "range": [1.1, 0.9, 0.8], "range_without_RPBE": [0.4, 0.3, 0.3]}}, "backward": {"rev-vdW-DF2_zero_point_change_to_the_top_eV": -0.03, "rev-vdW-DF2_prefactor_over_the_top_at_300_°C_per_s": "7.0e+12", "log10_rate_constant_per_s": {"rev-vdW-DF2": [7.5, 8.5, 9.2], "r²SCAN+rVV10": [7.9, 8.8, 9.4], "optB88-vdW": [7.0, 8.0, 8.8], "RPBE": [5.9, 7.2, 8.0], "range": [2.0, 1.6, 1.4], "range_without_RPBE": [0.9, 0.8, 0.6]}}, "from_the_gas": {"about": "Of an ideal gas that is trapped at every collision, and then either leaves or takes this step, on 15 sites a nm².", "collisions_per_site_and_s_at_10_Pa": [12000.0, 11000.0, 10000.0], "log10_chance_per_collision": {"rev-vdW-DF2": [0.0, 0.0, 0.0], "r²SCAN+rVV10": [0.0, 0.0, 0.0], "optB88-vdW": [0.0, 0.0, 0.0], "RPBE": [0.0, 0.0, 0.0], "range": [0.0, 0.0, 0.0], "range_without_RPBE": [0.0, 0.0, 0.0]}}}, "in_rev-vdW-DF2": {"apart": {"SiO*": "O to 1 Ni and 1 Si; Si to 3 Ni and 1 Si", "O*": "O to 1 Ni and 1 Si", "Si*": "Si to 4 Ni and 1 Si"}, "along_the_path": {"before": {"eV_against_the_top_on_the_structures_mesh": -0.48, "parting_O1–Si2_Å": 1.68, "bonded": "O to 1 Si; Si to 3 Ni and 3 Si"}, "top": {"eV_against_the_top_on_the_structures_mesh": 0.0, "parting_O1–Si2_Å": 2.27, "bonded": "O to 1 Ni and 1 Si; Si to 3 Ni and 3 Si"}, "after": {"eV_against_the_top_on_the_structures_mesh": -0.13, "parting_O1–Si2_Å": 3.09, "bonded": "O to 1 Ni and 1 Si; Si to 3 Ni and 3 Si"}}, "at_the_top": {"bonds_to_the_slab_Å": {"O1–Si(s)": [1.67], "O1–Ni(s)": [1.97], "Si2–Ni(s)": [2.33, 2.39, 2.5], "Si2–Si(s)": [2.61, 2.65, 2.69]}, "own_bonds_Å": {"O1–Si2": 2.27}, "bader_charge_e": -0.84, "bader_charges_e": {"O1": -1.35, "Si2": 0.51}, "work_function_eV": {"clean": 4.95, "with_it": 5.08}, "d_band_centre_of_the_bonded_atoms_when_clean_eV": -1.57, "largest_move_of_a_slab_atom_Å": 0.15, "wavenumbers_cm-1": "154i 157 178 240 281 628", "structure_Å": "O1 0.00 0.00 0.81; Si2 -2.23 -0.38 0.60; Si(s) 0.02 -0.76 -0.68; Ni(s) 1.49 1.06 0.09; Ni(s) -2.12 -0.19 -1.90; Si(s) -3.92 -2.03 -0.61; Si(s) -2.66 1.97 -0.64; Ni(s) -1.68 -2.28 -0.63; Ni(s) -4.22 0.24 -0.57"}}, "notes": ["No barrier was sought between the gas and its adsorbed state."], "notes_on_the_results": {"doubts": ["Si* moves an atom of the slab by 0.76 Å, so it doesn't simply lie on the face as that was cut."]}, "run_times": ["a search for a fragment's poses with the learned potential PET-MAD (74 atoms): 127 s on 16 vCPUs (AMD EPYC).", "a search for a step's saddles with the learned potential PET-MAD (74 atoms): 359 s on 16 vCPUs (AMD EPYC).", "rev-vdW-DF2 search for a saddle and its ends in our DFT code, with the learned potential PET-MAD choosing the steps, 2 runs (74 atoms): 422 to 703 s each on 16 vCPUs (AMD EPYC, Intel Xeon).", "rev-vdW-DF2 relaxation of a slab in our DFT code (72 atoms): 23 s on 16 vCPUs (AMD EPYC).", "rev-vdW-DF2 single point on a slab in our DFT code, with a search for lower electronic states, 3 runs (72 to 74 atoms): 23 to 330 s each on 16 vCPUs (AMD EPYC, Intel Xeon).", "r²SCAN+rVV10 single point on a slab in our DFT code, with a search for lower electronic states, 2 runs (72 to 74 atoms): 119 to 136 s each on 16 vCPUs (AMD EPYC).", "optB88-vdW single point on a slab in our DFT code, with a search for lower electronic states, 2 runs (72 to 74 atoms): 31 to 96 s each on 16 vCPUs (AMD EPYC, Intel Xeon).", "RPBE single point on a slab in our DFT code, with a search for lower electronic states, 2 runs (72 to 74 atoms): 31 to 40 s each on 16 vCPUs (AMD EPYC).", "searches for saddles and their ends with a learned potential, and not DFT (74 atoms): 5 s on one shared H100.", "rev-vdW-DF2 force constants of an adsorbate by finite differences in our DFT code (74 atoms): 179 s on 16 vCPUs (Intel Xeon)."]}